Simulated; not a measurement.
{"formula": "Rb6AuI2Br3", "space_group": "C2/m", "property": "spin–orbit splittings at the band edges", "method": {"name": "r²SCAN with spin–orbit coupling", "program": "dft", "known_error": "In our tests on 11 semiconductors with no atom heavier than tellurium, r²SCAN's split-off energies were typically 5% under the measured ones (in Carrier and Wei, arXiv:cond-mat/0403409), while its gaps are usually too narrow, and its spin splittings have had only one test against measurement (Sakano et al., arXiv:1205.3005)."}, "notes": ["The bands, and so the gap, were made self-consistent with spin–orbit coupling, with no atom moved.", "The crystal has an inversion, which with time reversal keeps every level twofold, so no band's spins are split.", "Coordinates of k are in the reciprocal axes of the conventional cell.", "The remaining notes are on the crystal's structure and ground state.", "In our tests on compounds of Rh, Ir, Pd, Pt or Au with oxygen or a halogen, the gap in r²SCAN+rVV10 was typically 30 to 50% narrower than HSE06's, which may itself be too wide."], "values": {"r²SCAN_gap_without_the_coupling_eV": 3.81, "r²SCAN_gap_with_the_coupling_eV": 3.73, "valence_top_at": "zone-boundary point k = (0.5, 0.5, −0.5)", "conduction_bottom_at": "zone-boundary point k = (0.5, 0.5, −0.5)", "valence_spin_splitting_meV": 0, "valence_spin_splitting_coefficient_α_eV_Å": 0, "conduction_spin_splitting_meV": 0, "conduction_spin_splitting_coefficient_α_eV_Å": 0}, "structure": {"cell": {"a": 21.619, "b": 4.945, "c": 9.93, "beta": 103.62}, "sites": [["Rb", "4i", 0.1625, 0, 0.5937], ["Rb", "4i", 0.1664, 0, 0.0706], ["Rb", "4i", 0.4954, 0, 0.2489], ["Au", "2a", 0, 0, 0], ["I", "4i", 0.3341, 0, 0.668], ["Br", "2c", 0, 0, 0.5], ["Br", "4i", 0.332, 0, 0.1653]], "relaxed_in": "r²SCAN+rVV10", "starting_structure": "a calculated one from the Alexandria database"}, "ground_state": {"method": "r²SCAN+rVV10", "program": "dft", "energy_above_hull_meV_per_atom": 27, "magnetic_order": "none"}, "notes_on_the_results": {"notes": ["Without the coupling, neither edge is a threefold level that lies clear of the other bands, so no split-off energy is given."]}, "run_times": {"this_property": ["r²SCAN single point (12 atoms, 24 k-points): 12 s on 4 vCPUs (Intel Xeon).", "r²SCAN single point (12 atoms, 96 k-points): 10 s on 16 vCPUs (Intel Xeon).", "r²SCAN single point with band energies, 2 runs (12 atoms, 24 k-points): 8 s (bands at 45 k-points) and 12 s (bands at 60 k-points) on 16 vCPUs (Intel Xeon).", "r²SCAN+SOC single point with band energies (12 atoms, 24 k-points, with a search for the band edges over many further k-points): 31 s on 16 vCPUs (Intel Xeon).", "Together these used 17 vCPU-minutes."]}}